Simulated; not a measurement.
{"formula": "Sc6PdIn3", "space_group": "P2_1/m", "property": "magnetic ground state among collinear orders", "method": {"name": "r²SCAN", "program": "dft", "known_error": "On metals with no moment on V to Ni or in an f shell in our tests, it told rightly whether a magnet has a net moment or is an antiferromagnet in 4 of 7, gave moments to 7 of 18 that have no magnetic order, and made weak magnets' moments several times too large. Its competing phases and elements may have used any of our builds. Put on one zero, their energies agreed within 0.13 meV per atom in nine of ten, but about one magnetic run in fifty ended in another state."}, "notes": ["The moments are spins alone, and a site's is that within a sphere whose radius is about 0.4 of its atom's shortest bond.", "A label such as Sc1 counts that element's sites, in the structure's order.", "r²SCAN can give a metal moments that are too large, or that the real one lacks, and can choose the wrong order."], "caution": "Some of these results are doubtful; see the notes after them.", "structure": {"cell": {"a": 8.53, "b": 4.944, "c": 10.932, "beta": 106.72}, "sites": [["Sc", "2e", 0.0403, 0.25, 0.4172], ["Sc", "2e", 0.2943, 0.25, 0.0074], ["Sc", "2e", 0.3609, 0.25, 0.3245], ["Sc", "2e", 0.4047, 0.25, 0.6183], ["Sc", "2e", 0.6542, 0.25, 0.1934], ["Sc", "2e", 0.8182, 0.25, 0.8324], ["Pd", "2e", 0.5188, 0.25, 0.8653], ["In", "2e", 0.1224, 0.25, 0.7222], ["In", "2e", 0.7251, 0.25, 0.5304], ["In", "2e", 0.9778, 0.25, 0.1178]], "relaxed_in": "r²SCAN", "starting_structure": "a calculated one from the Alexandria database"}, "values": {"magnetic_order": "antiferromagnetic", "kind_of_order_is_decided_in_this_method": false, "net_moment_μB_per_formula_unit": 0.0, "site_moments_μB": {"Sc1": [0.33, -0.33], "Sc3": [0.44, -0.44], "Sc4": [0.14, -0.14], "Sc5": [0.09, -0.09], "Sc6": [0.13, -0.13], "In2": [0.05, -0.05]}, "list_of_orders": [{"order": "parallel spins", "energy_meV_per_magnetic_atom": 0}, {"order": "the ground state's order", "energy_meV_per_magnetic_atom": 0.4}, {"order": "spins opposed in all of the Sc1–Sc1 pairs at 3.25 Å and none of the Sc3–Sc3 pairs at 4.60 Å", "energy_meV_per_magnetic_atom": 8.0}]}, "ground_state": {"method": "r²SCAN", "program": "dft", "energy_above_hull_meV_per_atom": 81}, "notes_on_the_results": {"notes": ["By their coarse meshes of k-points, the list's energies can be several meV off.", "The magnetic order is undecided, since the lowest states are too close to rank with confidence. One of them has a net moment of 2.0 μB per formula unit, and the values are for another. Spins are parallel out to 7.92 Å, and opposed in all of the Sc1–Sc3 pairs at 8.22 Å and in all of the Sc3–Sc3 pairs at 8.32 Å.", "This is the lowest state found from 23 collinear starts. The list's distances and energies, per magnetic atom, are from rougher runs with fewer k-points, on the structure relaxed from parallel spins. With the two compared states relaxed and with the full k-points, this state lies 0.6 meV per magnetic atom below parallel spins. The list leaves out further states, from +8.5 up. The atoms that count as magnetic here are 1/3 of the Sc."]}}